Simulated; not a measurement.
{"formula": "KCuO2", "space_group": "Cmcm", "property": "surface energy and band edges", "of": {"face": "(1 1 0)", "termination": "K, with 2 O at 0.81 Å beneath it as cut"}, "method": {"name": "r²SCAN on a slab, with HSE06 for the band edges that are marked so", "program": "dft", "known_error": "In our tests on ten faces, ionisation energies were on average 0.4 eV off in HSE06 and 0.8 in r²SCAN, and up to 1.1 and 1.7 too low (MgO), and seven faces' affinities 0.3 and 0.4 eV off on average, and up to 0.9 and 1.2; the surface energy is untested."}, "notes": ["The band edges are the crystal's own, and leave out the face's states in the gap.", "The cut breaks 12.0 K–O (2.79 Å) bonds per nm², for the two new faces together.", "The slab is bare and stoichiometric. A learned potential (PET-OMat) chose its cut and starting positions, from which r²SCAN relaxed it, with its middle held. A reconstruction may have been missed.", "The remaining notes are on the crystal's structure and ground state.", "In our tests on oxides and fluorides of Cu or Ag that is beyond divalent, the gap in r²SCAN was typically 45 to 65% narrower than HSE06's, which may itself be too wide."], "caution": "The crystal's structure or ground state is in some doubt; see the notes after the results.", "values": {"surface_energy_J_per_m2": 0.23, "ionisation_energy_eV": 3.9, "electron_affinity_eV": 2.63, "ionisation_energy_hse06_eV": 5.01, "electron_affinity_hse06_eV": 2.04, "gap_at_face_eV": 1.16, "filled_surface_states_above_valence_top_eV": 0.1, "tensile_surface_stress_averaged_over_directions_N_per_m": 0.0, "outer_atoms_move_out_from_slab_middle_A": {"K": -0.11}}, "structure": {"cell": {"a": 4.419, "b": 11.592, "c": 5.393}, "sites": [["K", "4c", 0, 0.1981, 0.25], ["Cu", "4c", 0, 0.4977, 0.25], ["O", "8f", 0, 0.3949, -0.0044]], "relaxed_in": "r²SCAN", "starting_structure": "a measured one from the Crystallography Open Database", "slab": {"atoms": 40, "thickness_A": 20.6, "surface_cell": {"a": 5.39, "b": 6.2, "gamma": 90.0}}}, "ground_state": {"method": "r²SCAN", "program": "dft", "energy_above_hull_meV_per_atom": 0, "magnetic_order": "none"}, "notes_on_the_results": {"notes": ["The remaining notes are on the crystal's structure and ground state.", "Learned potentials relaxed some other structures of this formula and put them higher, and DFT didn't calculate them, so one may still be lower."]}, "run_times": {"this_property": ["The learned potential PET-OMat, first guess at the structure, which DFT may not use (8 atoms): 8 s on 4 vCPUs (AMD EPYC).", "The learned potential PET-OMat, screening and relaxations of candidate slabs, 3 runs (at most 128 atoms): from 49 s (1 face) to 3.8 min (13 faces) on 16 vCPUs (AMD EPYC), summing to 5.6 min.", "r²SCAN relaxation in a fixed cell, 3 runs (cell with vacuum): from 24 s (24 atoms, 9 k-points, 4 steps) to 98 s (40 atoms, 6 k-points, 5 steps) on 4 vCPUs, summing to 2.5 min.", "r²SCAN single point, 6 runs: from 9 s (8 atoms, 100 k-points) to 58 s (40 atoms, 18 k-points, cell with vacuum) on 4 vCPUs, summing to 2.6 min.", "r²SCAN relaxation in a fixed cell (40 atoms, 9 k-points, cell with vacuum, 4 steps): 34 s on 4 vCPUs (AMD EPYC 9R45).", "r²SCAN relaxation in a fixed cell, 2 runs (cell with vacuum): 18 s (32 atoms, 12 k-points, 2 steps) and 88 s (64 atoms, 10 k-points, 4 steps) on 16 vCPUs (Intel Xeon).", "r²SCAN single point, 5 runs (cell with vacuum): from 21 s (24 atoms, 9 k-points) to 1.7 min (40 atoms, 16 k-points) on 4 vCPUs (Intel Xeon), summing to 4.4 min.", "r²SCAN single point (64 atoms, 18 k-points, cell with vacuum): 39 s on 16 vCPUs (Intel Xeon).", "r²SCAN single point with band energies, 3 runs (cell with vacuum): from 22 s (32 atoms, 20 k-points, bands at 33 k-points) to 76 s (64 atoms, 18 k-points, bands at 18 k-points) on 16 vCPUs, summing to 2.0 min.", "r²SCAN single point with band energies, 2 runs (8 atoms, bands at 1 k-point): 5 s (135 k-points) and 6 s (48 k-points) on 4 vCPUs.", "HSE06 single point with band energies (8 atoms, 135 k-points, bands at 5 k-points): 10 s on 16 vCPUs (AMD EPYC).", "HSE06 single point, 3 runs (cell with vacuum): from 17 s (24 atoms, 9 k-points) to 1.9 min (40 atoms, 6 k-points) on 16 vCPUs, summing to 2.5 min.", "Together these used 4.1 vCPU-hours.", "These runs were for 3 cuts of its faces together."]}}